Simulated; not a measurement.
{"formula": "Li5YO4", "space_group": "P2/m", "property": "Bader charges", "method": {"name": "r²SCAN, with Bader's analysis of the density", "program": "our DFT code", "known_error": "In our tests on over 100 crystals, our DFT code's and VASP's mean charges of an element differed by 0.01 e in the median, and by about 0.3 e at most, in perchlorates, where our DFT code's match a calculation with all the electrons."}, "notes": ["A Bader charge is not an oxidation state: in a salt it's usually smaller, and in an alloy it also counts how the atoms share the space.", "Our own script averages the atoms' charges, and gives any maximum of the density on a bond between two like atoms of a non-metal or metalloid to those atoms.", "The remaining notes are on the crystal's structure and ground state.", "The gap in r²SCAN is typically 20 to 30% too narrow, by our tests."], "values": {"mean_charges_e": {"Li": 0.88, "Y": 2.13, "O": -1.63}, "mean_basin_volumes_Å3": {"Li": 3.0, "Y": 12.1, "O": 17.5}}, "structure": {"cell": {"a": 5.322, "b": 3.307, "c": 5.525, "beta": 91.37}, "sites": [["Li", "1a", 0, 0, 0], ["Li", "2m", 0.3945, 0, 0.6884], ["Li", "2n", 0.3572, 0.5, 0.144], ["Y", "1f", 0, 0.5, 0.5], ["O", "2m", 0.2364, 0, 0.3296], ["O", "2n", 0.2685, 0.5, 0.8181]], "relaxed_in": "r²SCAN", "starting_structure": "a calculated one from the Open Quantum Materials Database"}, "ground_state": {"method": "r²SCAN", "program": "our DFT code", "energy_above_hull_meV_per_atom": 39, "magnetic_order": "none"}, "run_times": {"this_property": ["Our DFT code, r²SCAN single point with Bader charges (10 atoms, 400 k-points): 14 s on 4 vCPUs (Intel Xeon)."]}}